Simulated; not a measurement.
{"formula": "CaIrIn2Al2", "space_group": "Pmma", "property": "Mössbauer parameters", "of": {"nucleus": "193Ir"}, "method": {"name": "r²SCAN", "program": "dft", "known_error": "These runs use's own PAW data, which differ from the ground state's."}, "notes": ["Spin–orbit coupling is left out, which can move the gradients at and beside Ir and In. In our tests it moved some heavy elements' by next to nothing, and Bi's in Bi₂Se₃ by over half."], "values": {"sites": {"Ir": {"isomer_shift_mm_per_s": 0.26, "quadrupole_splitting_mm_per_s": -0.35, "Vzz_1e21_V_per_m2": -2.25, "asymmetry": 0.17, "Vzz_axis": "along c"}}}, "structure": {"cell": {"a": 8.327, "b": 4.146, "c": 7.17}, "sites": [["Ca", "2e", 0.25, 0, 0.3947], ["Ir", "2e", 0.25, 0, 0.8368], ["In", "4j", 0.0501, 0.5, 0.6997], ["Al", "2a", 0, 0, 0], ["Al", "2f", 0.25, 0.5, 0.0469]], "relaxed_in": "r²SCAN", "starting_structure": "a calculated one from the Open Quantum Materials Database"}, "ground_state": {"method": "r²SCAN", "program": "dft", "energy_above_hull_meV_per_atom": 115, "magnetic_order": "none"}, "notes_on_the_results": {"notes": ["The parameters are for atoms at rest. Velocities are for the γ ray of 73 keV. The splitting has the sign of eQVzz, for the ground level's tabulated quadrupole moment Q of +751 mb (Stone, IAEA, INDC(NDS)-0833, 2021).", "At Ir, a coarser mesh of k-points changes the quadrupole splitting by 0.08 mm/s.", "By Löwdin's projections in the DFT code, Ir's d orbitals hold 8.24 electrons, and dxy + dx²−y² − (dxz + dyz)/2 − dz² is −0.06, with z along the axis of Vzz. These counts move charge from anions to cations, so they compare only between sites with like neighbours, and to about 0.03 electron. A positive imbalance makes Vzz more positive, but uneven p orbitals, which aren't counted, often outweigh it.", "The isomer shift is against Ir metal, from the density at the nucleus by a straight line that is fitted to the measured shifts of 7 sites. So few sites make the known error itself unsure, and five of them are complex ions, which we calculated in salts of our own choice."]}, "run_times": {"this_property": ["r²SCAN single point with electric field gradients (12 atoms, 756 k-points): 1.7 min on 4 vCPUs (Intel Xeon).", "r²SCAN single point with electric field gradients on a coarser k-mesh as a check (12 atoms, 360 k-points): 53 s on 4 vCPUs (Intel Xeon).", "r²SCAN single point (12 atoms, 360 k-points): 16 s on 16 vCPUs (Intel Xeon).", "Together these used 15 vCPU-minutes."]}}